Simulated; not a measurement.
{"material": "amorphous SiO₂/largely crystalline HfO₂ with an oxide layer of 50% Sc and 50% Y", "family": "dipole layers between amorphous silica and largely crystalline hafnia", "design": {"dopant": "Y", "codopant": "Sc", "share": 50}, "added_cations_1e14_per_cm2": {"Sc": 3.63, "Y": 3.63}, "method": "Learned potentials made this structure. NEP89 quenched the two films, and PET-MAD relaxed them, and then, with every mass set to 25 u, melted the middle of the stack at 5000 K, held it at 3200 K for 4.5 ps, cooled it to 1400 K in 9 ps and then to 100 K, and relaxed it. r²SCAN at 500 eV (PAW, Γ point, dipole correction) then relaxed it for up to 12 steps, towards 0.12 eV/Å. Atoms tagged 0 stayed where the potentials put them, and those tagged 2 moved as one body. The undoped stacks' and crystalline oxides' values were calculated beforehand in the DFT code, with the same PAW files. A threshold shift is the vacuum step of a blank, which is the same stack with a layer of HfO₂, less this stack's.", "check_against_measurements": "This method missed its check: for six elements, differences between mean shifts were 0.32 V off, where 0.25 was allowed and predicting no change gives 0.44. That supports a large change's direction, and not its size. The other quantities are unchecked. Measured with Sc alone, in other stacks: −0.05 V for a whole film of its oxide, with fixed charge taken out (Adachi et al., ECS Transactions 11(4), 157, 2007). Measured with Y alone, in other stacks: −0.14 V for 0.1 nm of its oxide, and −0.22 V for 0.7 nm (Zheng et al., IEEE Transactions on Electron Devices, 2022).", "limits": "There is no silicon channel, gate metal or fixed charge, and the layer was put at the interface by hand. The potentials have no explicit long-range electrostatics. PET-MAD's energies favour large dipoles more than r²SCAN's do, so it probably exaggerates differences between layers. The slab's free faces can set its gap. The melt's height is fixed by an assumed volume for each oxide, which the added thickness mostly repeats.", "note": "This is one small glass. Its step scatters from glass to glass by 0.6 to 1.2 V, depending on the layer, so only the mean of many is a prediction. A state's shares are as the DFT code divides it among the atoms, and another division would give other shares.", "zero_of_the_shifts": "The blank only adds HfO₂ to HfO₂, which should shift nothing, yet its vacuum step lies 0.26 ± 0.05 V from that of the stack with no layer, for an unknown cause. So the zero of these shifts is unsure by about that much, and those from the blank were mostly more negative than the measured ones.", "threshold_shift_of_all_cells_V": {"mean": -0.287, "standard_error": 0.081, "cells": 128, "mean_from_the_stack_with_no_layer": -0.023}, "r2SCAN": {"vacuum_step_hafnia_less_silica_eV": -1.059, "slab_gap_eV": 4.492, "highest_filled_state_shares": {"Si": 0.0, "O": 0.95, "Hf": 0.05, "Sc": 0.0, "Y": 0.0}, "lowest_empty_state_shares": {"Si": 0.0, "O": 0.37, "Hf": 0.29, "Sc": 0.33, "Y": 0.01}, "threshold_shift_V": -0.542, "largest_force_left_eV_per_angstrom": 0.097, "dopants": {"Sc": {"effective_coordination_number": 4.83, "oxygen_bond_angstrom": 2.08, "share_of_its_oxygens_on_Si": 0.28, "share_of_its_oxygens_on_Hf": 0.72}, "Y": {"effective_coordination_number": 4.84, "oxygen_bond_angstrom": 2.216, "share_of_its_oxygens_on_Si": 0.53, "share_of_its_oxygens_on_Hf": 0.47}}, "Si_O_Si_bridges": 42, "oxygens_on_one_Si": 12, "O_O_bonds": 0}, "structure_from_the_learned_potentials": {"cell_angstrom": [10.5, 10.5, 29.0], "elements": "Si Si Si Si O Si O O O O O O O O Si O Si O O O O Si Si O Si O Si Si O Si O Si O O Si O O Si Si O Si O O O Si O Si O O O O O O O O Si O O O Si O O O O O O Si O O O Si O O O O Hf Hf Hf O O Hf O Hf O Hf O O Hf O O Hf Hf O O Hf Hf O O Hf Hf O O O O Hf O O Hf O Hf O O Hf O O O O O O O Hf O O O O Hf Hf O O O O O Hf Hf O O O O O O O O Hf Hf Sc O Y O O O O O Y O Sc Sc O Y O O O Sc Y O", "tags": "10110101010010101001100110010000001010010001110011011111001011010101111012222222211112211112212111111122111221212121221211121121221112221212222211111111111111111111", "positions_angstrom": [[4.125, 0.129, 13.723], [0.029, 0.477, 6.375], [3.995, 2.96, 12.633], [1.834, 0.516, 9.992], [0.359, 4.674, 5.736], [8.205, 3.227, 11.706], [9.82, 3.483, 7.758], [7.319, 4.524, 12.076], [0.684, 6.24, 7.945], [5.739, 0.248, 13.636], [0.181, 1.954, 5.723], [3.672, 9.9, 8.027], [8.233, 10.375, 14.167], [10.15, 7.222, 5.747], [4.289, 4.062, 9.659], [7.643, 7.976, 5.825], [10.244, 6.366, 9.326], [6.54, 6.491, 7.623], [8.519, 3.264, 5.455], [3.647, 9.1, 13.34], [4.153, 8.123, 19.891], [5.299, 6.483, 8.635], [2.772, 0.63, 7.426], [5.19, 3.3, 13.638], [7.159, 1.036, 13.67], [7.267, 3.893, 7.677], [9.726, 9.904, 8.896], [2.376, 6.359, 10.486], [4.418, 3.445, 8.126], [9.18, 8.419, 6.251], [9.658, 9.838, 5.576], [4.358, 3.107, 6.556], [4.987, 6.878, 5.544], [2.139, 1.494, 8.654], [8.766, 8.596, 11.038], [1.559, 10.446, 6.583], [3.597, 0.493, 15.225], [0.732, 6.16, 6.315], [6.57, 6.749, 6.034], [5.018, 7.953, 9.384], [3.713, 6.039, 6.207], [9.44, 8.628, 7.87], [3.912, 6.239, 7.811], [4.438, 3.18, 11.015], [3.605, 8.888, 9.339], [3.269, 6.796, 11.841], [8.556, 4.02, 8.632], [9.779, 0.637, 7.82], [3.536, 1.361, 12.793], [9.638, 9.115, 12.296], [2.232, 6.563, 5.814], [9.628, 3.294, 12.429], [5.489, 5.296, 9.754], [7.489, 1.811, 12.281], [8.332, 3.208, 10.03], [9.712, 9.694, 13.795], [7.074, 5.351, 5.384], [8.817, 5.601, 8.955], [0.817, 5.903, 10.505], [9.993, 3.36, 6.146], [9.722, 7.665, 10.121], [1.331, 1.458, 11.118], [3.708, 4.437, 5.859], [0.715, 9.91, 9.534], [3.584, 1.677, 6.467], [2.514, 7.681, 9.534], [7.146, 3.866, 6.052], [2.995, 4.974, 9.903], [3.15, 10.049, 10.404], [8.58, 9.903, 10.034], [3.623, 7.446, 13.36], [5.812, 2.971, 5.822], [2.408, 5.541, 18.095], [0.628, 6.707, 23.563], [7.632, 6.707, 23.556], [4.131, 0.088, 22.085], [5.88, 2.752, 23.186], [7.631, 0.09, 22.087], [5.88, 4.223, 21.793], [9.383, 6.752, 21.6], [9.38, 2.752, 23.192], [7.651, 7.898, 16.249], [7.547, 9.294, 17.771], [5.89, 0.156, 17.972], [0.549, 4.506, 18.021], [5.882, 6.751, 21.6], [9.381, 4.223, 21.802], [4.097, 4.333, 18.178], [4.234, 0.333, 20.013], [4.155, 4.64, 16.045], [2.18, 1.454, 16.249], [7.631, 5.338, 22.083], [7.627, 3.9, 23.613], [0.538, 5.597, 19.837], [0.631, 5.34, 22.088], [7.603, 4.399, 18.102], [4.156, 5.578, 19.938], [7.635, 0.41, 19.989], [2.372, 7.005, 19.508], [2.305, 1.841, 19.527], [5.811, 5.607, 18.029], [0.563, 2.903, 19.454], [2.377, 1.503, 21.603], [2.38, 9.476, 21.802], [9.265, 1.658, 19.355], [0.576, 0.396, 19.826], [0.666, 8.115, 19.802], [0.629, 0.09, 22.089], [5.882, 1.5, 21.603], [5.844, 6.953, 19.536], [2.377, 6.754, 21.605], [2.37, 3.037, 17.63], [4.131, 5.339, 22.084], [7.6, 5.611, 19.902], [4.132, 6.705, 23.559], [5.538, 8.159, 17.71], [9.38, 9.474, 21.797], [4.131, 3.898, 23.611], [4.12, 2.835, 19.575], [5.881, 9.472, 21.796], [5.944, 1.631, 19.406], [1.099, 2.781, 15.223], [2.474, 8.417, 17.973], [0.63, 1.458, 23.564], [9.652, 8.395, 17.8], [9.433, 7.071, 19.518], [2.38, 2.752, 23.189], [9.263, 5.754, 17.935], [7.629, 9.149, 23.613], [0.627, 9.15, 23.614], [7.592, 8.144, 19.419], [2.702, 0.496, 18.052], [4.158, 9.533, 18.445], [2.379, 8.002, 23.19], [4.131, 9.147, 23.613], [0.631, 3.9, 23.616], [8.717, 0.514, 17.675], [7.631, 1.457, 23.562], [7.629, 2.908, 19.519], [4.13, 1.456, 23.558], [2.381, 4.225, 21.8], [9.38, 1.503, 21.606], [5.881, 8.001, 23.186], [9.38, 8.001, 23.186], [9.628, 7.152, 16.151], [0.599, 5.459, 16.127], [5.845, 6.669, 15.979], [7.33, 2.026, 14.976], [7.157, 4.872, 16.003], [7.433, 7.837, 11.459], [10.05, 8.495, 14.82], [0.123, 0.53, 13.976], [6.202, 6.21, 11.858], [5.868, 3.043, 17.645], [0.813, 9.568, 18.263], [2.288, 4.925, 15.072], [2.654, 6.749, 14.425], [0.912, 2.347, 12.919], [5.167, 6.95, 13.722], [9.34, 3.16, 17.558], [2.682, 3.823, 13.123], [5.911, 3.409, 15.494], [9.446, 1.616, 15.823], [0.597, 0.42, 16.676]]}, "structure_after_r2SCAN": {"cell_angstrom": [10.5, 10.5, 29.0], "elements": "Si Si Si Si O Si O O O O O O O O Si O Si O O O O Si Si O Si O Si Si O Si O Si O O Si O O Si Si O Si O O O Si O Si O O O O O O O O Si O O O Si O O O O O O Si O O O Si O O O O Hf Hf Hf O O Hf O Hf O Hf O O Hf O O Hf Hf O O Hf Hf O O Hf Hf O O O O Hf O O Hf O Hf O O Hf O O O O O O O Hf O O O O Hf Hf O O O O O Hf Hf O O O O O O O O Hf Hf Sc O Y O O O O O Y O Sc Sc O Y O O O Sc Y O", "tags": "10110101010010101001100110010000001010010001110011011111001011010101111012222222211112211112212111111122111221212121221211121121221112221212222211111111111111111111", "positions_angstrom": [[3.995, 0.174, 13.585], [0.029, 0.477, 6.375], [3.876, 2.998, 12.488], [1.803, 0.5, 9.968], [0.359, 4.674, 5.736], [8.037, 3.272, 11.679], [9.82, 3.483, 7.758], [7.178, 4.601, 11.98], [0.684, 6.24, 7.945], [5.616, 0.222, 13.478], [0.181, 1.954, 5.723], [3.672, 9.9, 8.027], [8.195, 10.501, 13.922], [10.15, 7.222, 5.747], [4.255, 4.08, 9.613], [7.643, 7.976, 5.825], [10.227, 6.38, 9.308], [6.54, 6.491, 7.623], [8.519, 3.264, 5.455], [3.485, 9.17, 13.178], [3.984, 8.267, 19.554], [5.299, 6.483, 8.635], [2.772, 0.63, 7.426], [5.07, 3.326, 13.472], [7.004, 1.068, 13.498], [7.267, 3.893, 7.677], [9.726, 9.904, 8.896], [2.34, 6.374, 10.405], [4.418, 3.445, 8.126], [9.18, 8.419, 6.251], [9.658, 9.838, 5.576], [4.358, 3.107, 6.556], [4.987, 6.878, 5.544], [2.139, 1.494, 8.654], [8.782, 8.64, 11.024], [1.559, 10.446, 6.583], [3.486, 0.522, 15.091], [0.732, 6.16, 6.315], [6.57, 6.749, 6.034], [5.004, 7.94, 9.414], [3.713, 6.039, 6.207], [9.44, 8.628, 7.87], [3.912, 6.239, 7.811], [4.365, 3.125, 10.897], [3.585, 8.892, 9.329], [3.239, 6.834, 11.723], [8.556, 4.02, 8.632], [9.779, 0.637, 7.82], [3.395, 1.415, 12.684], [9.738, 9.195, 12.197], [2.232, 6.563, 5.814], [9.367, 3.289, 12.578], [5.464, 5.293, 9.739], [7.258, 1.857, 12.103], [8.338, 3.234, 10.037], [9.711, 9.844, 13.666], [7.074, 5.351, 5.384], [8.817, 5.601, 8.955], [0.788, 5.91, 10.49], [9.993, 3.36, 6.146], [9.693, 7.671, 10.105], [1.2, 1.452, 11.032], [3.708, 4.437, 5.859], [0.722, 9.869, 9.499], [3.584, 1.677, 6.467], [2.479, 7.694, 9.451], [7.146, 3.866, 6.052], [2.958, 4.988, 9.838], [3.12, 10.046, 10.399], [8.562, 9.926, 10.007], [3.498, 7.528, 13.223], [5.812, 2.971, 5.822], [2.243, 5.661, 17.765], [0.452, 6.848, 23.235], [7.455, 6.848, 23.228], [3.955, 0.229, 21.757], [5.704, 2.893, 22.858], [7.454, 0.231, 21.759], [5.704, 4.364, 21.465], [9.206, 6.892, 21.272], [9.203, 2.893, 22.864], [7.524, 8.005, 15.946], [7.385, 9.442, 17.455], [5.718, 0.284, 17.653], [0.373, 4.644, 17.744], [5.705, 6.892, 21.272], [9.205, 4.364, 21.473], [3.931, 4.452, 17.908], [4.068, 0.456, 19.679], [4.021, 4.71, 15.785], [2.007, 1.576, 15.974], [7.455, 5.479, 21.754], [7.45, 4.041, 23.285], [0.375, 5.748, 19.524], [0.454, 5.481, 21.76], [7.45, 4.535, 17.845], [3.973, 5.725, 19.619], [7.469, 0.528, 19.655], [2.21, 7.139, 19.176], [2.129, 1.963, 19.214], [5.648, 5.727, 17.747], [0.398, 3.04, 19.152], [2.201, 1.644, 21.275], [2.203, 9.617, 21.474], [9.099, 1.78, 19.024], [0.396, 0.526, 19.515], [0.512, 8.258, 19.486], [0.452, 0.231, 21.76], [5.706, 1.641, 21.274], [5.676, 7.105, 19.221], [2.2, 6.895, 21.276], [2.217, 3.149, 17.342], [3.954, 5.48, 21.756], [7.431, 5.756, 19.596], [3.956, 6.846, 23.23], [5.385, 8.287, 17.38], [9.203, 9.615, 21.468], [3.955, 4.038, 23.283], [3.941, 2.964, 19.293], [5.705, 9.613, 21.468], [5.775, 1.751, 19.094], [1.032, 2.991, 14.961], [2.304, 8.533, 17.635], [0.454, 1.598, 23.235], [9.46, 8.56, 17.529], [9.261, 7.24, 19.216], [2.204, 2.893, 22.86], [9.094, 5.908, 17.651], [7.453, 9.29, 23.285], [0.451, 9.291, 23.286], [7.409, 8.282, 19.102], [2.524, 0.606, 17.751], [3.991, 9.664, 18.102], [2.203, 8.143, 22.862], [3.955, 9.288, 23.284], [0.454, 4.041, 23.288], [8.492, 0.686, 17.333], [7.454, 1.598, 23.234], [7.472, 3.032, 19.235], [3.953, 1.596, 23.229], [2.204, 4.366, 21.471], [9.203, 1.644, 21.278], [5.704, 8.142, 22.858], [9.203, 8.142, 22.858], [9.47, 7.253, 15.9], [0.406, 5.575, 15.856], [5.739, 6.778, 15.725], [7.127, 2.056, 14.798], [7.037, 4.961, 15.753], [7.458, 7.917, 11.518], [10.031, 8.678, 14.717], [0.114, 0.681, 13.853], [6.133, 6.341, 11.774], [5.703, 3.158, 17.404], [0.652, 9.696, 17.951], [2.136, 5.001, 14.884], [2.518, 6.843, 14.267], [0.79, 2.504, 12.735], [5.05, 7.07, 13.574], [9.175, 3.315, 17.282], [2.587, 3.923, 12.885], [5.759, 3.501, 15.307], [9.269, 1.85, 15.534], [0.379, 0.696, 16.505]]}, "run_times": ["melt and quench of 2 cells with the learned potential PET-MAD, 64 runs (164 atoms): 2,066 to 5,312 s each on 4 vCPUs (AMD EPYC, Intel Xeon).", "r²SCAN relaxation, 128 runs (164 atoms): 88 to 698 s each on 16 vCPUs (AMD EPYC, Intel Xeon).", "HSE06 single point, 4 runs (164 atoms): 453 to 908 s each on 16 vCPUs (AMD EPYC, Intel Xeon)."]}